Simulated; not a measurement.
{"formula": "CaPt6Ga12", "space_group": "R-3m", "property": "orbital make-up of the electronic states", "method": {"name": "r²SCAN, with Löwdin's projections of the states", "program": "our DFT code", "known_error": "In our tests on 61 crystals, our DFT code and VASP agreed within 0.05 eV on a centre and 1 point on a share nine times in ten, but another choice of orbitals often changes a share by 10 to 60% of itself, and typically moves a centre by 0.1 eV, or by 0.3 for an early metal's d and 0.7 for a metal's p."}, "notes": ["Our DFT code projects the states on free atoms' orbitals, made orthogonal by Löwdin's method, and our own script averages over energy, so counts and shares are approximate.", "A shell's centre is the mean energy of the middle 80% of its filled states, over all its element's atoms, and its marks are the means around their 10% and 90% points. Its count includes its share of the bonds, so a formally empty shell has one too.", "Energies are from the Fermi level, and states are counted down to −12 eV, or −17 for Ga 4s and Ga 4p. A shell may have gaps between its marks, so its centre is a mean and needn't be a level. Weight in a distant band can pull a mark far out, and the centre too.", "Densities of states are of both spins, and are converged to about 5%, except beside narrow peaks and in dips. Those at the Fermi level are averaged over about 0.1 eV, so beside a steep edge they take in its tail.", "The rest of the states lies in shells that aren't named, such as most elements' outer s, or in no orbital, as between the atoms. Most metals' empty p shells aren't projected on, so their neighbours' counts and shares take in part of that weight.", "The empty d shell of Ca is projected on for the shares, and not for the counts.", "The d shell of Ca is wide enough to take in part of the neighbours' states, so its weight at the Fermi level can be too high.", "These states are calculated without spin–orbit coupling, which would split Pt 5d."], "structure": {"cell": {"a": 11.336, "c": 8.732}, "sites": [["Ca", "3a", 0, 0, 0], ["Pt", "18h", 0.1428, 0.8572, 0.5726], ["Ga", "18g", 0.3886, 0, 0.5], ["Ga", "18h", 0.0845, 0.9155, 0.3107]], "relaxed_in": "r²SCAN", "starting_structure": "a calculated one from the Alexandria database"}, "values": {"filled_shells": {"Pt 5d": {"electrons_per_atom": 8.9, "centre_eV": -4.16, "lower_mark_eV": -6.2, "upper_mark_eV": -2.4}, "Ga 4s": {"electrons_per_atom": 1.1, "centre_eV": -7.05, "lower_mark_eV": -10.4, "upper_mark_eV": -1.9}, "Ga 4p": {"electrons_per_atom": 2.2, "centre_eV": -4.27, "lower_mark_eV": -9.0, "upper_mark_eV": -0.9}}, "states_at_the_fermi_level_per_eV_per_atom": 0.17, "mean_states_per_eV_per_atom_in_ranges_from_the_fermi_level": {"−1.5 to 0 eV": 0.3, "−0.3 to 0 eV": 0.22, "0 to 0.3 eV": 0.24, "0 to 1.5 eV": 0.27}, "shares_at_the_fermi_level_percent": {"Ga 4p": 52, "Pt 5d": 21, "Ga 4s": 17, "Ca 3d": 3, "the rest": 7}, "states_at_the_fermi_level_per_eV_per_atom_of_its_element": {"Ca 3d": 0.085, "Pt 5d": 0.11, "Ga 4s": 0.045, "Ga 4p": 0.14}}, "ground_state": {"method": "r²SCAN", "program": "our DFT code", "energy_above_hull_meV_per_atom": 71, "magnetic_order": "none"}, "notes_on_the_results": {"notes": ["Within 1.5 eV of the Fermi level the density of states, per eV and atom and averaged over about 0.1 eV, is highest (0.43) at the upper end of that range. Within 1.5 eV of the Fermi level it is lowest (0.13) at −0.05 eV."]}, "run_times": {"this_property": ["Our DFT code, r²SCAN single point with density of states, 2 runs (19 atoms, 6×6×6 k-mesh, 10×10×10 k-mesh for the density of states): 58 to 80 s each on 16 vCPUs (Intel Xeon).", "Of these, the runs added for the analysis of the shells (methods run: r²SCAN) used 15 vCPU-minutes.", "Of these, the runs added for the analysis of the Fermi level (methods run: r²SCAN) used 21 vCPU-minutes.", "A calculation may also rest on runs that weren't added for it."]}}